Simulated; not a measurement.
{"formula": "Y5Sn3", "space_group": "P6_3/mcm", "property": "plasma frequency and Fermi velocity", "method": {"name": "r²SCAN", "program": "The DFT code and BoltzTraP2 26.3.1", "known_error": "In our tests on 28 metals, its plasma frequencies missed the measured ones by 13% in the median and were mostly too high, most of all in the magnets Fe and FeSn, at 1.7 and 2.6 times the measured."}, "notes": ["BoltzTraP2 interpolated the bands from 128 irreducible k-points. The sums over the Fermi surface are at 300 K, without spin–orbit coupling. The plasma frequency is Drude's, unscreened. All electrons are taken to have one mean free path λ, which isn't calculated. Correlations that make electrons heavier are left out.", "These are the figures of the magnetic order that is given, and can change much with that order."], "caution": "The crystal's structure or ground state is in some doubt; see the notes after the results.", "values": {"plasma_frequency_eV": 1.61, "rms_fermi_velocity_1e5_m_per_s": 2.37, "resistivity_times_mean_free_path_1e-16_ohm_m2": 48.6, "lowest_plasma_frequency_eV": 1.51, "highest_plasma_frequency_eV": 1.79, "resistivity_times_mean_free_path_along_best_axis_1e-16_ohm_m2": 36.9, "resistivity_times_mean_free_path_along_worst_axis_1e-16_ohm_m2": 57.6, "spin_polarisation_of_current_percent": 37}, "structure": {"cell": {"a": 8.956, "c": 6.595}, "sites": [["Y", "4d", "1/3", "2/3", 0], ["Y", "6g", 0.24, 0, 0.25], ["Sn", "6g", 0.6059, 0, 0.25]], "relaxed_in": "r²SCAN", "starting_structure": "a measured one from the Crystallography Open Database"}, "ground_state": {"method": "r²SCAN", "program": "dft", "energy_above_hull_meV_per_atom": 0, "magnetic_order": "ferromagnetic", "kind_of_order_is_decided_in_this_method": false}, "notes_on_the_results": {"notes": ["The plasma frequency is 1.51 eV in the ab plane and 1.79 along c, with a root mean square of 1.61.", "The resistivity times λ is 57.6 × 10⁻¹⁶ Ω m² in the ab plane and 36.9 along c, with a harmonic mean of 48.6.", "The mean plasma frequency is 1.33 eV for the majority spin and 0.91 eV for the minority spin, which add in squares. In these sums the two spins have 0.25 and 0.26 states per eV and atom, with root-mean-square velocities of 2.81 and 1.86 × 10⁵ m/s. With one relaxation time, the current's spin polarisation is 37%, in favour of the majority spin.", "The remaining notes are on the crystal's structure and ground state.", "The magnetic order is undecided, since the lowest states are too close to rank with confidence. DFT often gives a metal weak moments that the real one lacks, so this one's may not be real."]}, "run_times": {"this_property": ["r²SCAN single point with band energies, 5 runs (16 atoms, 288 k-points, spin-polarised): from 44 s (bands at 24 k-points) to 89 s (bands at 128 k-points) on 16 vCPUs (AMD EPYC), summing to 5.8 min.", "BoltzTraP2, band interpolation and Boltzmann transport, 3 runs (16 atoms, 15 bands): from 3 s (24 irreducible k-points) to 4 s (128 irreducible k-points) on 4 vCPUs (AMD EPYC), summing to 11 s.", "Together these used 94 vCPU-minutes."]}}